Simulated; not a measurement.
{"formula": "Ca2CuN", "space_group": "Cmcm", "property": "electric field gradients and quadrupole couplings", "method": {"name": "r²SCAN", "program": "dft", "known_error": "In our tests on 74 crystals, 83 quadrupole couplings of various elements lay typically 10% from the measured ones, and within 25% four times in five, though small ones can be far off."}, "notes": ["The gradients are for atoms at rest. Vzz is the tensor's principal value of largest size. A coupling is the size of eQVzz/h, for the isotope's tabulated quadrupole moment Q (Stone, IAEA, INDC(NDS)-0833, 2021). A site's number counts its element's sites in the structure's order."], "caution": "Some of these results are doubtful; see the notes after them.", "values": {"sites": {"Ca1": {"Vzz_1e21_V_per_m2": 5.61, "asymmetry": 0.31, "isotope": "43Ca", "quadrupole_coupling_size_MHz": 5.53, "highest_NQR_line_MHz": 1.17}, "Ca2": {"Vzz_1e21_V_per_m2": -5.58, "asymmetry": 0.12, "isotope": "43Ca", "quadrupole_coupling_size_MHz": 5.5, "highest_NQR_line_MHz": 1.18}, "Cu": {"Vzz_1e21_V_per_m2": -3.34, "asymmetry": 0.83, "Vzz_axis": "along c", "isotope": "63Cu", "quadrupole_coupling_size_MHz": 17.8, "highest_NQR_line_MHz": 9.84}, "N": {"Vzz_1e21_V_per_m2": -0.92, "asymmetry": 0.52, "isotope": "14N", "quadrupole_coupling_size_MHz": 0.456, "highest_NQR_line_MHz": 0.401}}}, "structure": {"cell": {"a": 3.561, "b": 18.052, "c": 4.752}, "sites": [["Ca", "4c", 0, 0.1026, 0.25], ["Ca", "4c", 0, 0.2837, 0.25], ["Cu", "4c", 0, 0.4724, 0.25], ["N", "4c", 0, 0.6912, 0.25]], "relaxed_in": "r²SCAN", "starting_structure": "a calculated one from the Alexandria database"}, "ground_state": {"method": "r²SCAN", "program": "dft", "energy_above_hull_meV_per_atom": 117, "magnetic_order": "none"}, "notes_on_the_results": {"notes": ["By Löwdin's projections, Cu's d orbitals hold 9.84 electrons, and dxy + dx²−y² − (dxz + dyz)/2 − dz² is +0.02, with z along the axis of Vzz. These counts move charge from anions to cations, so they compare only between sites with like neighbours, and to about 0.03 electron. A positive imbalance makes Vzz more positive, but uneven p orbitals, which aren't counted, often outweigh it.", "At Ca1, Ca2 and N, a coarser mesh of k-points may change the gradient by up to a quarter, or by 0.04 × 10²¹ V/m² where it is small.", "Where the asymmetry is near 1, Vzz's sign and axis say little.", "The remaining notes are on the crystal's structure and ground state.", "The ground state's bands, in r²SCAN, touch or overlap only slightly, and that functional can close a real gap."]}, "run_times": {"this_property": ["r²SCAN single point with electric field gradients, 2 runs (8 atoms): 11 s (1,260 k-points) and 14 s (2,750 k-points) on 16 vCPUs.", "r²SCAN single point (8 atoms, 560 k-points): 40 s on 4 vCPUs (Intel Xeon).", "Together these used 9.3 vCPU-minutes."]}}